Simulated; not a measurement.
{"formula": "V2O5", "space_group": "Cc", "property": "point defect", "of": {"defect": "interstitial Li"}, "method": {"name": "r²SCAN supercell at one k-point, searched from several starting structures in PBEsol, corrected for its size, and set against HSE06's band edges", "program": "VASP 6.6.1, with our DFT code for the band edges and the permittivity, and pydefect 0.10.1 for the correction"}, "notes": ["Charges from +1 to −1 were calculated, in a supercell of 70 atoms whose images lie 10.5 Å apart. There, at one mean-value k-point, away from Γ, VASP relaxed eight defect structures with PBEsol, and then, with r²SCAN, the best at each charge that the defect held. A relaxation stops, often at its first step in the second functional, once it is predicted to gain under 4 meV more in the first or 8 meV in the second, and that gain is counted. One that runs out of steps may have up to 50 meV left. The size correction (after Kumagai and Oba) uses a static permittivity of 16 to 34 by axis.", "Only its likeliest places were calculated, so a lower one may have been missed. Only the nearest neighbours are listed, so longer bonds may be left out. In such a compound of V, HSE06's gap may be too wide as well as too narrow, and the levels' depths err with it. The edges' error also passes into the formation energies of charged states, and of those with a shallow or localised carrier.", "The remaining notes are on the crystal's structure and ground state.", "The gap in r²SCAN is typically 20 to 30% too narrow, by our tests."], "caution": "The crystal's structure or ground state is in some doubt; see the notes after the results.", "values": {"host_band_gap_eV": 2.98, "stable_charges": [1, 0], "further_charges_may_be_stable": true, "transition_levels": [{"charges": "+1/0", "above_valence_band_eV": 2.62, "below_conduction_band_eV": 0.36, "kind": "electron localised at the defect"}], "formation_energy_with_fermi_level_at_valence_band_top_eV": {"+1": -2.42, "0": 0.2}, "formation_energy_with_fermi_level_in_mid_gap_eV": -0.93, "growth_for_these_energies": {"favours_the_defect": "most", "chemical_potentials_from_elements_at_0_K_eV": {"Li": -3.56}, "in_equilibrium_with": ["solid V₆O₁₃ from the Materials Project", "solid LiV₃O₈ from the Materials Project"]}, "unpaired_electrons": {"+1": 0, "0": 1}, "capture_of_a_carrier": {"charge_before": 0, "captures": "hole", "zero_phonon_line_eV": 2.62, "relaxation_energy_eV": 0.58, "mean_phonon_energy_meV": 100, "huang_rhys_factor": 5.8, "classical_barrier_to_nonradiative_capture_eV": 1.77, "emission_peak_if_radiative_eV": 2.03, "emission_width_at_300_K_eV": 0.58}}, "structure": {"cell": {"a": 7.603, "b": 7.31, "c": 7.568, "beta": 116.41}, "sites": [["V", "4a", 0, 0.1266, 0], ["V", "4a", 0.2024, 0.2708, 0.7061], ["O", "4a", 0.1191, 0.2632, 0.9038], ["O", "4a", 0.1623, -0.0197, 0.1732], ["O", "4a", 0.3306, 0.5039, 0.3222], ["O", "4a", 0.3906, 0.245, 0.6119], ["O", "4a", 0.5167, 0.1575, 0.0203]], "relaxed_in": "r²SCAN", "starting_structure": "a calculated one from the Open Quantum Materials Database"}, "ground_state": {"method": "r²SCAN", "program": "our DFT code", "energy_above_hull_meV_per_atom": 15, "magnetic_order": "none"}, "notes_on_the_results": {"notes": ["Aligned by the mean electrostatic potential, HSE06's valence-band top lies 0.62 eV below r²SCAN's, and its conduction-band bottom 0.49 eV above r²SCAN's, whose gap is 1.86 eV with the supercell's settings. Unless it is said below, a deep level stays put while those edges move, so its depth changes by that edge's shift.", "At the level (+1/0) the electron is localised on a single V (one with 5 O neighbours). Its energy is taken from the orbital that it fills, in the distorted cell with that orbital empty, since r²SCAN would spread it out, and moves with the conduction-band bottom from r²SCAN to HSE06. It isn't known whether the defect can turn negative, since no starting structure put a second electron into the first one's distortion.", "At a charge of +1, it has 5 O at 1.99 to 2.33 Å. At a charge of 0 the defect has the localised electron. 71% of its orbital is on one V. The V's 5 bonds to O, of 1.59 to 1.94 Å, lengthen by between 0.00 and 0.08 Å.", "From its element at 0 K, whatever else that would form, it costs 3.55 eV less.", "At a charge of 0 the defect can capture a hole from the valence-band top, which frees 2.62 eV. The atoms then move, by 1.0 amu^½ Å in mass-weighted distance, and give 0.58 eV to phonons, so the emission peaks at 2.03 eV. Of that relaxation, 0.27 eV is the correction for the cell's size, mostly for the ions' polarisation beyond it. The motion and its forces are only those within the cell. By the forces that set off that motion, the phonons' mean energy is 100 meV, and so the Huang–Rhys factor is 5.8. That makes the band 0.57 eV wide at half its height in the cold, and 0.58 eV at 300 K. The two states' parabolas cross 1.8 eV up, which is the classical barrier to capture without light. Any error in HSE06's gap passes into these energies. Stiff modes rule the phonons' mean energy, so the Huang–Rhys factor is a lower bound. The hole is taken from its band's edge, though by this method it first traps itself in this crystal, by 0.35 eV, which would lower the zero-phonon line by as much. In our tests in GaN, this method's emission peaks were 0.15 to 0.9 eV too low.", "By this method an electron also traps itself in the perfect crystal, by 0.19 eV, so no more than the rest of its depth binds it to the defect.", "O₂ is taken as no richer than at 1000 K and 1 bar, and all else is at 0 K. With the Fermi level less than 2.42 eV above the valence-band top its energy is below zero, so it would form until it had pushed the Fermi level back.", "The remaining notes are on the crystal's structure and ground state.", "The crystal lies 15 meV per atom above another structure of this formula, one from our own calculations in space group P4/n."], "on_the_method": {"known_error": "This sort of defect wasn't checked systematically, but donors' levels deeper than 0.1 eV were 0.4 eV from measured ones on average, and anion vacancies' 0.6 eV; formation energies were 0.5 eV off for Schottky and Frenkel pairs, nearly all in halides, and a like calculation of neutral oxygen vacancies was 0.8 eV off."}}, "run_times": {"this_property": ["Our DFT code, r²SCAN single point (14 atoms, 63 k-points): 11 s on 4 vCPUs (AMD EPYC).", "Our DFT code, HSE06 single point with band energies (14 atoms, 63 k-points, bands at 2 k-points): 73 s on 16 vCPUs (AMD EPYC).", "Our DFT code, r²SCAN single point with band energies (14 atoms, 96 k-points, bands at 4 k-points): 15 s on 4 vCPUs (AMD EPYC).", "Our DFT code, r²SCAN DFPT Γ-point phonons, permittivity and Born charges with their ground state (14 atoms, 100 k-points, further k-points of its own for the field's response): 50 s on 16 vCPUs (AMD EPYC).", "pydefect, finite-size charge corrections, 13 runs: 2 to 4 s each on 4 vCPUs (AMD EPYC), summing to 36 s.", "Its runs, timed or not, include those on the perfect crystal, and any on an element, but not those behind its hull of competing phases."]}}